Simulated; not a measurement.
{"formula": "PdAgZn2", "space_group": "Fm-3m", "property": "relaxed structure and formation energy", "method": {"name": "r²SCAN", "program": "dft", "known_error": "On alloys and other crystals with few anions or none in our tests, it missed measured formation enthalpies by 0.05 eV per atom and volumes by 1.5% on average. Its competing phases and elements may have used any of our builds. Put on one zero, their energies agreed within 0.13 meV per atom in nine of ten, but about one magnetic run in fifty ended in another state."}, "notes": ["A learned potential took the relaxation's first steps, and DFT finished it. No distortion of lower symmetry was looked for, except any that an order of spins or orbitals brings, so the crystal may be unstable against one.", "The hull is built from a list of measured and predicted phases of these elements, in the same method. Most of those were relaxed by a learned potential and then loosely by DFT, which in a few left the potential's cell as it was.", "In our tests the cohesive energies of 22 transition metals missed by 0.4 eV per atom on average, and a compound carries its elements' errors in proportion.", "The states at the Fermi level are averaged over about 0.1 eV.", "The formation energy is relative to fcc Pd (ferromagnetic in r²SCAN, unlike the real metal; the moments lower that metal by about 10 meV per Pd atom), fcc Ag and hcp Zn."], "values": {"formation_energy_eV_per_atom": -0.303, "energy_above_hull_meV_per_atom": 34, "cohesive_energy_eV_per_atom": 2.78, "band_gap_eV": 0.0, "states_at_fermi_level_per_eV_per_atom": 0.29, "unenhanced_sommerfeld_coefficient_mJ_per_K2_per_mol_of_atoms": 0.69, "density_g_per_cm3": 9.78, "volume_Å3_per_atom": 14.65, "magnetic_order": "none", "dimensions_of_bonding": 3, "is_polar": false, "nearest_neighbours_Å": {"Ag–Zn": 2.67, "Pd–Zn": 2.67}, "neighbours": {"Pd": "8 Zn at 2.67 Å and 6 Ag at 3.08 Å", "Ag": "8 Zn at 2.67 Å and 6 Pd at 3.08 Å", "Zn": "4 Pd at 2.67 Å, 4 Ag at 2.67 Å and 6 Zn at 3.08 Å"}, "lowest_mixture_of_other_formulas": [{"formula": "PdZn3", "space_group": "I4/mmm", "share_of_atoms": 0.5, "formation_energy_eV_per_atom": -0.376, "structure_is_from": "the Materials Project"}, {"formula": "PdZn", "space_group": "P4/mmm", "share_of_atoms": 0.25, "formation_energy_eV_per_atom": -0.596, "structure_is_from": "the Materials Project"}, {"formula": "Ag", "share_of_atoms": 0.25}], "energy_above_that_mixture_meV_per_atom": 34}, "structure": {"cell": {"a": 6.166}, "sites": [["Pd", "4a", 0, 0, 0], ["Ag", "4b", 0.5, 0.5, 0.5], ["Zn", "8c", 0.25, 0.25, 0.25]], "relaxed_in": "r²SCAN", "before_relaxation": {"source": "a calculated one from the Alexandria database", "space_group": "Fm-3m", "cell": {"a": 6.247}, "sites": [["Pd", "4a", 0, 0, 0], ["Ag", "4b", 0.5, 0.5, 0.5], ["Zn", "8c", 0.25, 0.25, 0.25]]}}, "notes_on_the_results": {"notes": ["Another structure of this formula, one built by analogy with a form of Mg₂PdAg, in space group P4/mmm, lies 1 meV per atom below the crystal, which counts as a tie, and has nearly the same volume.", "The relaxed crystal is itself among the listed phases, one built by analogy.", "No lower state came from starting with parallel spins."]}, "run_times": {"relaxation_and_ground_state": ["The learned potential PET-MAD, first guess at the structure, which DFT may not use (4 atoms): 14 s on 4 vCPUs (AMD EPYC).", "r²SCAN single point, 4 runs (4 atoms): from 3 s (6×6×6 k-mesh, spin-polarised) to 6 s (8×8×8 k-mesh, spin-polarised, light settings) on 4 vCPUs, summing to 15 s.", "r²SCAN relaxation, 2 runs (4 atoms, 4 steps): 6 s (9×9×9 k-mesh) and 7 s (15×15×15 k-mesh) on 4 vCPUs.", "r²SCAN single point with band energies (4 atoms, 9×9×9 k-mesh, bands at 132 k-points): 8 s on 4 vCPUs (Intel Xeon).", "Together these used 3.3 vCPU-minutes."]}}